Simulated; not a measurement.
{"formula": "HfZrNiAs", "space_group": "P2_1/m", "property": "Bader charges", "method": {"name": "r²SCAN, with Bader's analysis of the density", "program": "our DFT code", "known_error": "In our tests on over 100 crystals, our DFT code's and VASP's mean charges of an element differed by 0.01 e in the median, and by about 0.3 e at most, in perchlorates, where our DFT code's match a calculation with all the electrons."}, "notes": ["A Bader charge is not an oxidation state: in a salt it's usually smaller, and in an alloy it also counts how the atoms share the space.", "Our own script averages the atoms' charges, and gives any maximum of the density on a bond between two like atoms of a non-metal or metalloid to those atoms.", "Electrons between the atoms, as in an electride, count as an atom's unless the density has a maximum there.", "The values leave out spin–orbit coupling."], "structure": {"cell": {"a": 5.278, "b": 3.683, "c": 7.578, "beta": 109.61}, "sites": [["Hf", "2e", 0.2298, 0.25, 0.4336], ["Zr", "2e", 0.7077, 0.25, 0.9217], ["Ni", "2e", 0.6396, 0.25, 0.3017], ["As", "2e", 0.1371, 0.25, 0.7889]], "relaxed_in": "r²SCAN", "starting_structure": "a calculated one from the Open Quantum Materials Database"}, "values": {"mean_charges_e": {"Hf": 1.55, "Zr": 1.44, "Ni": -1.43, "As": -1.56}, "mean_basin_volumes_Å3": {"Hf": 14.6, "Zr": 15.1, "Ni": 18.0, "As": 21.7}}, "ground_state": {"method": "r²SCAN", "program": "our DFT code", "energy_above_hull_meV_per_atom": 3, "magnetic_order": "none"}, "run_times": {"this_property": ["Our DFT code, r²SCAN single point with Bader charges (8 atoms, 630 k-points): 18 s on 16 vCPUs (AMD EPYC)."]}}